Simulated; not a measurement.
{"formula": "Y3IrC4", "space_group": "Immm", "property": "relaxed structure and formation energy", "method": {"name": "r²SCAN", "program": "dft", "known_error": "On alloys and other crystals with few anions or none in our tests, it missed measured formation enthalpies by 0.05 eV per atom and volumes by 1.5% on average. Its competing phases and elements may have used any of our builds. Put on one zero, their energies agreed within 0.13 meV per atom in nine of ten, but about one magnetic run in fifty ended in another state."}, "notes": ["A learned potential took the relaxation's first steps, and DFT finished it. No distortion of lower symmetry was looked for, except any that an order of spins or orbitals brings, so the crystal may be unstable against one.", "The values with spin–orbit coupling rest on a further run, with no atom moved. All the others leave it out.", "The hull is built from a list of measured and predicted phases of these elements, in the same method. Most of those were relaxed by a learned potential and then loosely by DFT, which in a few left the potential's cell as it was.", "In our tests the cohesive energies of 22 transition metals missed by 0.4 eV per atom on average, and a compound carries its elements' errors in proportion.", "The states at the Fermi level are averaged over about 0.1 eV.", "A label such as Y1 counts that element's sites, in the structure's order.", "The formation energy is relative to hcp Y (ferromagnetic in r²SCAN, unlike the real metal; the moments lower that metal by about 40 meV per Y atom), fcc Ir and graphite.", "Our list of phases has no other structure of this formula, so none was compared."], "values": {"formation_energy_eV_per_atom": -0.461, "energy_above_hull_meV_per_atom": 79, "cohesive_energy_eV_per_atom": 6.7, "band_gap_eV": 0.0, "states_at_fermi_level_per_eV_per_atom": 0.33, "unenhanced_sommerfeld_coefficient_mJ_per_K2_per_mol_of_atoms": 0.78, "density_g_per_cm3": 7.56, "volume_Å3_per_atom": 13.92, "magnetic_order": "none", "formation_energy_with_spin_orbit_eV_per_atom": -0.46, "band_gap_with_spin_orbit_eV": 0.0, "states_at_fermi_level_with_spin_orbit_per_eV_per_atom": 0.33, "dimensions_of_bonding": 3, "is_polar": false, "nearest_neighbours_Å": {"C–C": 1.46, "Ir–C": 2.22, "Y–C": 2.55}, "neighbours": {"Y1": "8 C at 2.58 Å, 4 Ir at 2.96 Å and 4 Y at 3.32 Å", "Y2": "6 C (2 at 2.55 and 4 at 2.58 Å), 2 Ir at 3.08 Å and 6 Y (2 at 3.32 and 4 at 3.37 Å)", "Ir": "4 C at 2.22 Å and 8 Y (4 at 2.96 and 4 at 3.08 Å)", "C": "1 C at 1.46 Å, 1 Ir at 2.22 Å (C–C–Ir 134°) and 5 Y (1 at 2.55 and 4 at 2.58 Å)"}, "shortest_distances_of_other_pairs_Å": {"Ir–Ir": 3.79}, "lowest_mixture_of_other_formulas": [{"formula": "Y4C7", "space_group": "P2_1/c", "share_of_atoms": 0.786, "formation_energy_eV_per_atom": -0.451, "structure_is_from": "the Materials Project"}, {"formula": "YIr2", "space_group": "Fd-3m", "share_of_atoms": 0.139, "formation_energy_eV_per_atom": -0.872, "structure_is_from": "the Materials Project"}, {"formula": "Y4Ir3", "space_group": "R-3m", "share_of_atoms": 0.075, "formation_energy_eV_per_atom": -0.859, "structure_is_from": "Alexandria"}], "energy_above_that_mixture_meV_per_atom": 79}, "structure": {"cell": {"a": 3.795, "b": 4.536, "c": 12.936}, "sites": [["Y", "2a", 0, 0, 0], ["Y", "4j", 0.5, 0, 0.3121], ["Ir", "2c", 0.5, 0.5, 0], ["C", "8l", 0, 0.3393, 0.3769]], "relaxed_in": "r²SCAN", "before_relaxation": {"source": "a guess, made by putting other elements into another crystal's structure, and relaxing or resizing it with learned potentials", "space_group": "Immm", "cell": {"a": 3.757, "b": 4.575, "c": 12.958}, "sites": [["Y", "2a", 0, 0, 0], ["Y", "4j", 0.5, 0, 0.312], ["Ir", "2c", 0.5, 0.5, 0], ["C", "8l", 0, 0.3407, 0.3746]]}}, "notes_on_the_results": {"notes": ["Through its 8 C, Y1 shares faces with 2 Y, edges with 8 Y and 4 Ir, and corners with 8 Y. Through its 6 C, Y2 shares edges with 10 Y and 2 Ir, and corners with 4 Y (Y–C–Y 155°) and 2 Ir. Through its 4 C, Ir shares edges with 8 Y, and corners with 4 Y.", "The relaxed crystal is itself among the listed phases, one built by analogy with a form of Sc₃IrC₄.", "No lower state came from starting with parallel spins."]}, "run_times": {"relaxation_and_ground_state": ["The learned potential PET-MAD, first guess at the structure, which DFT may not use (8 atoms): 11 s on 4 vCPUs (AMD EPYC).", "r²SCAN single point, 5 runs (8 atoms): from 7 s (80 k-points, spin-polarised) to 15 s (784 k-points) on 4 vCPUs (AMD EPYC), summing to 52 s.", "r²SCAN relaxation, 2 runs (8 atoms): 7 s (320 k-points, 6 steps) and 13 s (784 k-points, 4 steps) on 16 vCPUs (AMD EPYC).", "r²SCAN single point with band energies (8 atoms, 405 k-points, bands at 340 k-points): 8 s on 16 vCPUs (AMD EPYC).", "r²SCAN single point with density of states (8 atoms, 243 k-points, 1,944-point k-mesh for the density of states): 4 s on 16 vCPUs (AMD EPYC).", "r²SCAN+SOC single point with density of states (8 atoms, 243 k-points, 1,944-point k-mesh for the density of states): 20 s on 16 vCPUs (AMD EPYC).", "Together these used 18 vCPU-minutes."]}}